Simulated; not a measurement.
{"formula": "KCuScSe3", "space_group": "P2_1/m", "property": "Bader charges", "method": {"name": "r²SCAN+rVV10, with Bader's analysis of the density", "program": "our DFT code", "known_error": "In our tests on over 100 crystals, our DFT code's and VASP's mean charges of an element differed by 0.01 e in the median, and by about 0.3 e at most, in perchlorates, where our DFT code's match a calculation with all the electrons."}, "notes": ["Sites are numbered by element in the order of the structure's list, and are given only where an element's atoms differ by 0.05 e or more.", "A Bader charge is not an oxidation state: in a salt it's usually smaller, and in an alloy it also counts how the atoms share the space.", "Our own script averages the atoms' charges, and gives any maximum of the density on a bond between two like atoms of a non-metal or metalloid to those atoms.", "Electrons between the atoms, as in an electride, count as an atom's unless the density has a maximum there."], "structure": {"cell": {"a": 8.833, "b": 3.838, "c": 9.4, "beta": 111.71}, "sites": [["K", "2e", 0.2122, 0.25, 0.2414], ["Cu", "2e", 0.0817, 0.25, 0.598], ["Sc", "2e", 0.6751, 0.25, 0.1433], ["Se", "2e", 0.1143, 0.25, 0.8622], ["Se", "2e", 0.5324, 0.25, 0.8377], ["Se", "2e", 0.7877, 0.25, 0.4628]], "relaxed_in": "r²SCAN+rVV10", "starting_structure": "a calculated one from the Alexandria database"}, "values": {"mean_charges_e": {"K": 0.81, "Cu": 0.41, "Sc": 1.78, "Se": -1.0}, "charges_of_unlike_sites_e": {"Se1": -1.08, "Se2": -1.18, "Se3": -0.75}, "mean_basin_volumes_Å3": {"K": 20.9, "Cu": 13.1, "Sc": 10.6, "Se": 33.6}}, "ground_state": {"method": "r²SCAN+rVV10", "program": "our DFT code", "energy_above_hull_meV_per_atom": 30, "magnetic_order": "none"}, "run_times": {"this_property": ["Our DFT code, r²SCAN+rVV10 single point with Bader charges (12 atoms, 320 k-points): 40 s on 16 vCPUs (Intel Xeon)."]}}